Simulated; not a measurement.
{"molecule": "SnHF", "what": "The cross section and rate for the ionisation of fluorohydridotin by electrons, with its polarisability, in the gas", "formula": "HFSn", "about": "Each species is calculated as one molecule in vacuum, in its lowest form found. Molecules are chosen to fill series, and some have never been made.", "series": ["The ions of MHF, in the gas", "The ions of SnFX, in the gas", "The ions of SnHX, in the gas", "The ions of SnHₙF, in the gas", "The ions of SnH₂₋ₙFₙ, in the gas", "The ions of SnHFₙ, in the gas"], "method": {"structure": "The lowest form found of the neutral, a singlet, from starts that the learned potential OrbMol-v2 proposed. It was relaxed in ωB97X-D3(BJ), in PySCF.", "cross_section": "The binary-encounter-Bethe (BEB) model of Kim and Rudd (Phys. Rev. A 50, 3954), a formula with no fitted constant, on the binding and kinetic energies of Hartree–Fock orbitals from PySCF 2.15.1. Those are in def2-TZVP. The level with the largest share (93%) of the orbital that ωB97X-D3(BJ)'s ion lacks is moved to ωB97M-V's vertical ionisation energy, as is any that lies above that, and the others keep Hartree–Fock's energies, which are often too deep. The rates depend strongly on those levels, so they're rougher than the peak. It's the total over all the ions that a collision gives, but leaves out excitation followed by autoionisation. Orbitals of like energies are listed together. Atoms beyond Ne have that basis uncontracted, and SBKJC core potentials, after Huo and Kim (Chem. Phys. Lett. 319, 576). Ionisation from those cores is left out.", "on_G₀W₀'s_levels": "The same sum, on ωB97X-D3(BJ)'s orbitals in that basis, with their binding energies from PySCF's G₀W₀ (density-fitted, by analytic continuation), and with no level moved. Each estimates a band of the photoelectron spectrum, without spin–orbit coupling, though beyond about 20 eV a real band often breaks up into satellites. Levels that DFT puts deeper than 40 eV only keep DFT's energies, and are marked so. A level's make-up is Löwdin's, in the free atoms' orbitals.", "dipole_and_polarisability": "ωB97M-V without its VV10 term, in PySCF, with all electrons in x2c-TZVPPall and diffuse functions. The polarisability is the electronic part alone, from the dipole in small static fields."}, "checks_against_measurements": ["On 13 measured peak cross sections of main-group molecules (etchants, CO2 and halides of Si, Ga, Ge and Sn), BEB on Hartree–Fock's levels is off by a mean of 1.54 Å² (20.6%), and it misses the limits that were set beforehand (20% in values, 50% in their differences, and 85% of those with the right sign). Its mean signed error is -9.8%, and its largest is 3.71 Å². Its differences between related molecules are 38% off, and 10 of the 11 that are clearly not zero have the right sign. On those 13, BEB on G₀W₀'s levels is off by 22.7%, and misses the limits too. On 7 more (alcohols, oxides of nitrogen and C2H2), which are too few to judge, the two are off by 12.5% and 20.6%, or 16.1% and 19.5% with a rough value for SiMe4.", "The rates, and the cross sections away from the peak, aren't checked.", "On 240 measured photoelectron bands up to 20 eV, of 50 small closed-shell molecules with no metal (matched in order), G₀W₀ is off by a mean of 0.24 eV (1.6%) and at most 1.0 eV, which passes the limit of 3% that was set beforehand. On 58 measured first bands of closed shells, many with heavy atoms, G₀W₀ is off by a mean of 0.15 eV (1.3%) and at most 0.5 eV, which passes the limit of 3% that was set beforehand. Radicals' aren't checked.", "On 16 measured polarisabilities (of hydrides, halides, three metallocenes and OsO4), ωB97M-V is off by a mean of 0.31 Å³ (3.6%), which passes the limit of 6% that was set beforehand, as do its trends. It had no case like this one, so this counts as unchecked."], "vertical_ionisation_energy_eV": {"ωB97M-V": 9.54, "PBE0-D3(BJ)": 9.45, "r²SCAN-D4": 9.37, "B2GP-PLYP-D3(BJ)": 9.51, "CCSD(T)": 9.61}, "Hartree–Fock_orbitals_[binding_eV,kinetic_eV,electrons]": [[9.4, 14.2, 2, "moved to the ionisation energy"], [14.1, 36.6, 2], [15.8, 78.8, 4], [18.1, 49.1, 2], [40.5, 104.2, 2], [713.4, 1013.5, 2]], "BEB_cross_section_Å²": {"10 eV": 0.101, "12 eV": 0.555, "15 eV": 1.19, "20 eV": 2.36, "30 eV": 3.92, "50 eV": 5.0, "70 eV": 5.18, "100 eV": 4.98, "200 eV": 3.94, "500 eV": 2.33, "1000 eV": 1.42}, "its_peak": {"eV": 69, "Å²": 5.18}, "BEB_rate_coefficient_for_Maxwellian_electrons_m³_per_s": {"kT = 2 eV": {"value": 2.4e-16, "with_the_methods'_highest_and_lowest_ionisation_energies": [2.3e-16, 2.7e-16]}, "kT = 3 eV": {"value": 1.6e-15, "with_the_methods'_highest_and_lowest_ionisation_energies": [1.6e-15, 1.8e-15]}, "kT = 5 eV": {"value": 9.1e-15, "with_the_methods'_highest_and_lowest_ionisation_energies": [8.9e-15, 9.6e-15]}, "kT = 10 eV": {"value": 4.1e-14, "with_the_methods'_highest_and_lowest_ionisation_energies": [4.1e-14, 4.3e-14]}}, "on_G₀W₀'s_levels": {"G₀W₀_levels_[binding_eV,kinetic_eV,electrons,make-up]": [[9.6, 18.0, 2, "41% Sn 5p, 26% H 1s"], [13.2, 58.7, 2, "64% F 2p"], [13.7, 79.0, 2, "95% F 2p"], [13.9, 70.3, 2, "82% F 2p"], [16.5, 34.1, 2, "47% Sn 5s, 35% F 2p"], [34.6, 104.8, 2, "92% F 2s"], [672.0, 1012.9, 2, "100% F 1s", "DFT's"]], "BEB_cross_section_Å²": {"10 eV": 0.0846, "12 eV": 0.493, "15 eV": 1.2, "20 eV": 2.52, "30 eV": 4.19, "50 eV": 5.4, "70 eV": 5.61, "100 eV": 5.42, "200 eV": 4.31, "500 eV": 2.56, "1000 eV": 1.56}, "its_peak": {"eV": 70, "Å²": 5.61}, "BEB_rate_coefficient_for_Maxwellian_electrons_m³_per_s": {"kT = 2 eV": 2.3e-16, "kT = 3 eV": 1.6e-15, "kT = 5 eV": 9.4e-15, "kT = 10 eV": 4.4e-14}, "agreement": "Its first level, at 9.57 eV, is within 1% of ωB97M-V's vertical ionisation energy without its spin–orbit shift. Its peak is 8% above that on Hartree–Fock's levels, and its rate at kT = 3 eV is 1% below theirs."}, "in_ωB97M-V": {"dipole_moment_D": 2.82, "mean_polarisability_Å³": 6.35}, "atoms_in_ωB97X-D3(BJ)_Å": "Sn 0.000 0.000 0.000; H -1.584 -0.772 0.197; F 0.654 -1.405 -1.179", "run_times": ["ωB97X-D3(BJ) relaxations of a neutral species, with its vibrations, and its single points in four functionals and with spin–orbit coupling, and its ions at that structure, its Hartree–Fock orbitals and its dipole in small fields, in PySCF (3 atoms): 109 s on 4 vCPUs (AMD EPYC).", "ωB97X-D3(BJ) single points of a neutral and its cation, with the neutral's Hartree–Fock orbitals and G0W0 levels, in PySCF (3 atoms): 10 s on 4 vCPUs (AMD EPYC)."]}